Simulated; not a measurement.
{"formula": "Na2YCl5", "space_group": "Cmcm", "property": "orbital make-up of the electronic states", "method": {"name": "r²SCAN+rVV10, with Löwdin's projections of the states", "program": "our DFT code", "known_error": "In our tests on 61 crystals, our DFT code and VASP agreed within 0.05 eV on a centre and 1 point on a share nine times in ten, but another choice of orbitals often changes a share by 10 to 60% of itself, and typically moves a centre by 0.1 eV, or by 0.3 for an early metal's d and 0.7 for a metal's p."}, "notes": ["Our DFT code projects the states on free atoms' orbitals, made orthogonal by Löwdin's method, and our own script averages over energy, so counts and shares are approximate.", "A shell's centre is the mean energy of the middle 80% of its filled states, over all its element's atoms, and its marks are the means around their 10% and 90% points. Its count includes its share of the bonds, so a formally empty shell has one too.", "Energies are from the valence-band top, and states are counted down to −17 eV. A shell may have gaps between its marks, so its centre is a mean and needn't be a level. Weight in a distant band can pull a mark far out, and the centre too.", "The shares of the highest filled and the lowest empty state are means over any states that are degenerate with them. Those within 0.3 eV can differ, since a flatter band nearby can outweigh that state.", "The rest of the states lies in shells that aren't named, such as most elements' outer s, or in no orbital, as between the atoms. Most metals' empty p shells aren't projected on, so their neighbours' counts and shares take in part of that weight.", "The d shell of Y is wide enough to take in part of the neighbours' states, so its weight in the filled states can be too high.", "The remaining notes are on the crystal's structure and ground state.", "The gap of a halide in r²SCAN+rVV10 is typically 25 to 35% too narrow, by our tests."], "caution": "The crystal's structure or ground state is in some doubt; see the notes after the results.", "values": {"filled_shells": {"Y 4d": {"electrons_per_atom": 1.6, "centre_eV": null, "lower_mark_eV": null, "upper_mark_eV": -1.0}, "Cl 3p": {"electrons_per_atom": 5.6, "centre_eV": -1.31, "lower_mark_eV": -2.5, "upper_mark_eV": -0.4}}, "shares_within_0.3_eV_of_the_valence_band_top_percent": {"Cl 3p": 98, "Y 4d": 1, "the rest": 1}, "shares_within_0.3_eV_of_the_conduction_band_bottom_percent": {"Y 4d": 84, "Cl 3p": 8, "the rest": 8}, "shares_of_the_highest_filled_state_percent": {"Cl 3p": 99, "the rest": 1}, "shares_of_the_lowest_empty_state_percent": {"Y 4d": 87, "Cl 3p": 8, "the rest": 5}}, "structure": {"cell": {"a": 5.301, "b": 13.236, "c": 13.337}, "sites": [["Na", "8f", 0, 0.1481, 0.0565], ["Y", "4c", 0, 0.81, 0.25], ["Cl", "4c", 0, 0.2713, 0.25], ["Cl", "8f", 0, 0.0467, 0.6207], ["Cl", "8f", 0, 0.3121, 0.5906]], "relaxed_in": "r²SCAN+rVV10", "starting_structure": "a calculated one from the Alexandria database"}, "ground_state": {"method": "r²SCAN+rVV10", "program": "our DFT code", "energy_above_hull_meV_per_atom": 54, "magnetic_order": "none"}, "notes_on_the_results": {"notes": ["Part of Y 4d lies far down, among the s bands, which pull its lower mark down to −13.5 eV, and can pull its centre too, which comes out at −3.42 eV, so neither is given as a value.", "The remaining notes are on the crystal's structure and ground state.", "Another structure of this formula, one built by analogy with a form of Na₂GdCl₅, in space group Pnma, lies 54 meV per atom below the crystal."]}, "run_times": {"this_property": ["Our DFT code, r²SCAN+rVV10 single point with density of states (16 atoms, 75 k-points, 605-point k-mesh for the density of states): 44 s on 16 vCPUs (Intel Xeon)."]}}